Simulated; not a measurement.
{"material": "Al₃Sc(111) on TaC(001) (rock salt structure)", "family": "metal films on conducting carbides and nitrides", "design": {"metal": "Al3Sc(111)", "substrate": "TaC(001)"}, "interface": "Al₃Sc(111) on TaC(001) (rock salt structure)", "metal_structure": "L1₂", "model": "A clean film on a clean face, at 0 K. It is strained to a common cell with at least six of its atoms to a layer, and never to a smaller one or a multiple of that, even where the two lattices match, so it usually meets the face at many different sites. The work of adhesion is the work to part them, or twice the metal's surface energy if that is less. The contact angle follows from it by the Young–Dupré equation.", "method": "r²SCAN+rVV10 with PAW at 450 eV, in the DFT code. The learned potential PET-MAD searched for the face's reconstruction and the film's placing, and DFT relaxed the lowest that it found, with the ceramic's lower half held and the film's outer layers rigid. There is no dipole correction. Each material's crystal and surface energy, and an insulator's band edges, were calculated once beforehand, and aren't among this design's timed runs.", "check_against_measurements": {"summary": "The work of adhesion was compared with published wetting, mostly read at second hand (Samsonov 1980, Xiao 1996, Nicholas 1998, Frage 2002, and others). Nearly all is of liquid drops, whose works were divided by 0.78, the median ratio of the liquids' measured tensions to the calculated surface energies. Only six pairs on these crystals were scored, too few for a verdict. Changes between Ag, Cu, Co and Ni on TiN were 0.89 J/m² off, against 1.68 for predicting none. The one change of substrate was 2.7 J/m² off, against a single doubtful angle for Co on ZrN, so the least change is supported only for a change of metal. On TiN and TiC, Ag, Cu, Co and Sn came out 0.5 to 1.2 J/m² too high. Pairs that reacted in the laboratory or were disputed were left out, though some are allowed here, such as Co on TiC. The angle was not scored, and the height is unchecked. Those six are all on the rock salt structure. Two that were found later, Cu on Mo₂C and Ag on Ti₂SnC, were missed by 0.1 and 0.2 J/m². The second was calculated to wet fully, so its value is just twice silver's surface energy. The other structures are unchecked, as are films of Sb, Bi and compounds.", "properties": {"work of adhesion": {"bar": "missed, with an error in a change of 1.30 J/m² where at most 0.45 was allowed, on 4 independent changes where 8 were needed", "least_change_taken_as_resolved": "1.5 J/m²"}}}, "warnings": ["The film is perfectly ordered, and none of its elements is let gather at a face. Its contact angle is only formal."], "work_of_adhesion_J_per_m2": 1.92, "work_to_part_J_per_m2": 1.92, "work_to_part_before_sides_relax_J_per_m2": 2.43, "work_to_part_by_PET_MAD_J_per_m2": 1.5, "given_back_as_sides_relax_J_per_m2": {"film": 0.27, "ceramic": 0.24}, "contact_angle_degrees": 74, "metal_surface_energy_J_per_m2": 1.5, "ceramic_surface_energy_mean_of_both_faces_J_per_m2": 2.14, "first_layer_above_highest_ceramic_atom_angstrom": 2.31, "first_layer_to_nearest_ceramic_atom": {"Al–C": {"least_angstrom": 2.16, "mean_angstrom": 2.67, "film_atoms": 15, "film_atoms_near_the_least": 7, "near_means_within_angstrom": 0.35}, "Al–Ta": {"least_angstrom": 2.79, "mean_angstrom": 2.86, "film_atoms": 15, "film_atoms_near_the_least": 15, "near_means_within_angstrom": 0.35}, "Sc–C": {"least_angstrom": 2.34, "mean_angstrom": 2.55, "film_atoms": 5, "film_atoms_near_the_least": 4, "near_means_within_angstrom": 0.35}, "Sc–Ta": {"least_angstrom": 2.86, "mean_angstrom": 2.97, "film_atoms": 5, "film_atoms_near_the_least": 4, "near_means_within_angstrom": 0.35}}, "in_the_top_angstrom_of_a_cell_of_the_bare_face": "1 C and 1 Ta", "area_angstrom2": 148.8, "film_principal_strains": [0.0359, -0.0032], "angle_as_laid_between_film_shortest_in_plane_bond_and_face_shortest_repeat_degrees": 12.5, "k_mesh": [3, 2, 1], "crystals": ["Al₃Sc is indexed in Pm-3m, with a = 4.079 Å, as DFT relaxed it. It started from the Materials Project's entry mp-2121, which PET-MAD relaxed first."], "structure_relaxed_by_PET_MAD": {"cell_angstrom": [[3.15, 9.449, 0.0], [-12.599, 9.449, 0.0], [0.0, 0.0, 27.252]], "elements": ["C", "C", "C", "C", "C", "C", "C", "C", "C", "C", "C", "C", "C", "C", "C", "Ta", "Ta", "Ta", "Ta", "Ta", "Ta", "Ta", "Ta", "Ta", "Ta", "Ta", "Ta", "Ta", "Ta", "Ta", "C", "C", "C", "C", "C", "C", "C", "C", "C", "C", "C", "C", "C", "C", "C", "Ta", "Ta", "Ta", "Ta", "Ta", "Ta", "Ta", "Ta", "Ta", "Ta", "Ta", "Ta", "Ta", "Ta", "Ta", "C", "C", "C", "C", "C", "C", "C", "C", "C", "C", "C", "C", "C", "C", "C", "Ta", "Ta", "Ta", "Ta", "Ta", "Ta", "Ta", "Ta", "Ta", "Ta", "Ta", "Ta", "Ta", "Ta", "Ta", "C", "C", "C", "C", "C", "C", "C", "C", "C", "C", "C", "C", "C", "C", "C", "Ta", "Ta", "Ta", "Ta", "Ta", "Ta", "Ta", "Ta", "Ta", "Ta", "Ta", "Ta", "Ta", "Ta", "Ta", "Al", "Al", "Al", "Al", "Al", "Al", "Al", "Al", "Al", "Al", "Al", "Al", "Al", "Al", "Al", "Sc", "Sc", "Sc", "Sc", "Sc", "Al", "Al", "Al", "Al", "Al", "Al", "Al", "Al", "Al", "Al", "Al", "Al", "Al", "Al", "Al", "Sc", "Sc", "Sc", "Sc", "Sc", "Al", "Al", "Al", "Al", "Al", "Al", "Al", "Al", "Al", "Al", "Al", "Al", "Al", "Al", "Al", "Sc", "Sc", "Sc", "Sc", "Sc", "Al", "Al", "Al", "Al", "Al", "Al", "Al", "Al", "Al", "Al", "Al", "Al", "Al", "Al", "Al", "Sc", "Sc", "Sc", "Sc", "Sc"], "positions_angstrom": [[-7.875, 11.023, 5.5], [-7.875, 14.172, 5.5], [-7.875, 17.322, 5.5], [-4.726, 7.873, 5.5], [-4.726, 11.023, 5.5], [-4.726, 14.172, 5.5], [-7.875, 7.873, 5.5], [-1.576, 4.724, 5.5], [-1.576, 7.873, 5.5], [-1.576, 11.023, 5.5], [-4.726, 4.724, 5.5], [-11.025, 11.023, 5.5], [1.574, 4.724, 5.5], [1.574, 7.873, 5.5], [-1.576, 1.574, 5.5], [-9.45, 9.448, 5.703], [-9.45, 12.598, 5.703], [-9.45, 15.747, 5.703], [-6.3, 6.298, 5.703], [-6.3, 9.448, 5.703], [-6.3, 12.598, 5.703], [-6.3, 15.747, 5.703], [-3.15, 3.149, 5.703], [-3.15, 6.298, 5.703], [-3.15, 9.448, 5.703], [-3.15, 12.598, 5.703], [3.149, 9.448, 5.703], [-0.001, 3.149, 5.703], [-0.001, 6.298, 5.703], [-0.001, 9.448, 5.703], [-9.449, 9.449, 7.799], [-9.449, 12.599, 7.799], [-9.449, 15.748, 7.799], [-6.299, 6.299, 7.799], [-6.299, 9.449, 7.799], [-6.299, 12.599, 7.799], [-6.299, 15.748, 7.799], [-3.15, 3.15, 7.799], [-3.15, 6.299, 7.799], [-3.15, 9.449, 7.799], [-3.15, 12.599, 7.799], [0.0, 0.0, 7.799], [0.0, 3.15, 7.799], [0.0, 6.299, 7.799], [-0.0, 9.449, 7.799], [-7.874, 11.024, 7.799], [-7.874, 14.173, 7.799], [-7.874, 17.323, 7.799], [-4.724, 7.874, 7.799], [-4.724, 11.024, 7.799], [-4.724, 14.173, 7.799], [-7.874, 7.874, 7.799], [-1.575, 4.724, 7.799], [-1.575, 7.874, 7.799], [-1.575, 11.024, 7.799], [-4.724, 4.724, 7.799], [-11.024, 11.024, 7.799], [1.575, 4.724, 7.799], [1.575, 7.874, 7.799], [-1.575, 1.575, 7.799], [-7.878, 11.023, 10.016], [-7.865, 14.173, 10.014], [-7.851, 17.315, 10.062], [-4.724, 7.877, 10.004], [-4.728, 11.019, 10.036], [-4.71, 14.157, 10.001], [-7.887, 7.883, 10.09], [-1.57, 4.731, 10.038], [-1.573, 7.876, 10.068], [-1.56, 11.012, 10.055], [-4.729, 4.735, 10.026], [-11.028, 11.039, 10.01], [1.59, 4.738, 10.023], [1.592, 7.877, 10.007], [-1.563, 1.57, 9.996], [-9.454, 9.457, 10.062], [-9.435, 12.596, 10.01], [-9.42, 15.751, 10.041], [-6.313, 6.32, 9.996], [-6.322, 9.459, 10.039], [-6.31, 12.592, 10.001], [-6.298, 15.754, 10.048], [-3.161, 3.16, 10.038], [-3.121, 6.293, 10.025], [-3.142, 9.454, 10.06], [-3.112, 12.565, 10.007], [0.046, -0.027, 10.0], [-0.004, 3.179, 9.979], [0.003, 6.314, 10.043], [-0.012, 9.443, 10.014], [-9.479, 9.519, 12.38], [-9.463, 12.625, 12.405], [-9.415, 15.728, 12.407], [-6.316, 6.312, 12.256], [-6.339, 9.448, 12.345], [-6.284, 12.598, 12.368], [-6.254, 15.679, 12.386], [-3.136, 3.149, 12.292], [-3.139, 6.301, 12.276], [-3.194, 9.428, 12.378], [-3.138, 12.578, 12.322], [3.173, 9.454, 12.312], [-0.005, 3.166, 12.288], [0.051, 6.332, 12.372], [0.035, 9.458, 12.269], [-7.896, 11.048, 12.162], [-7.838, 14.14, 12.137], [-7.827, 17.319, 12.252], [-4.751, 7.825, 12.106], [-4.75, 11.002, 12.168], [-4.662, 14.129, 12.09], [-7.914, 7.871, 12.249], [-1.559, 4.743, 12.19], [-1.567, 7.883, 12.237], [-1.575, 11.01, 12.224], [-4.707, 4.722, 12.172], [-11.069, 11.084, 12.121], [1.578, 4.74, 12.148], [1.617, 7.927, 12.118], [-1.574, 1.608, 12.096], [-6.204, 6.615, 14.36], [-1.939, 10.663, 14.983], [-0.837, 4.758, 14.909], [-9.34, 18.251, 14.462], [-7.758, 12.52, 14.595], [-3.398, 6.08, 14.353], [0.512, 9.587, 14.35], [-10.657, 13.33, 14.772], [-9.731, 7.769, 14.776], [-5.081, 11.69, 14.879], [-2.935, 13.264, 14.468], [-1.48, 7.899, 15.033], [-0.135, 2.143, 14.515], [-8.674, 15.444, 14.472], [-6.921, 9.695, 14.423], [-4.099, 8.949, 14.707], [-3.064, 3.105, 14.611], [1.11, 6.696, 14.704], [-9.822, 10.508, 14.697], [-5.785, 14.578, 14.69], [-5.496, 9.993, 17.022], [-4.262, 4.345, 16.983], [0.194, 8.083, 17.087], [-11.17, 11.831, 17.034], [-6.798, 15.664, 17.046], [-2.653, 9.063, 17.129], [-1.412, 3.306, 17.052], [-9.602, 16.593, 16.95], [-8.286, 10.906, 17.057], [-7.028, 5.272, 16.942], [-4.85, 7.156, 16.964], [-0.398, 10.943, 17.081], [0.804, 5.201, 17.075], [-10.542, 9.048, 17.065], [-6.162, 12.849, 17.03], [-3.283, 11.908, 17.098], [-2.056, 6.171, 17.09], [-0.765, 0.498, 17.004], [-8.974, 13.74, 17.023], [-7.697, 8.078, 16.854], [-3.19, 7.44, 19.397], [-1.93, 1.771, 19.397], [-10.119, 14.999, 19.397], [-8.859, 9.33, 19.397], [-4.449, 13.109, 19.397], [-6.024, 8.385, 19.397], [-1.615, 12.164, 19.397], [-0.355, 6.495, 19.397], [-11.694, 10.275, 19.397], [-7.284, 14.054, 19.397], [-3.82, 10.275, 19.397], [-2.56, 4.605, 19.397], [1.85, 8.385, 19.397], [-9.489, 12.164, 19.397], [-8.229, 6.495, 19.397], [-5.394, 5.55, 19.397], [-0.985, 9.33, 19.397], [0.275, 3.66, 19.397], [-7.914, 16.889, 19.397], [-6.654, 11.22, 19.397], [-6.549, 6.81, 21.752], [-2.14, 10.59, 21.752], [-0.88, 4.92, 21.752], [-9.069, 18.149, 21.752], [-7.809, 12.479, 21.752], [-3.714, 5.865, 21.752], [0.695, 9.645, 21.752], [-10.644, 13.424, 21.752], [-9.384, 7.755, 21.752], [-4.974, 11.534, 21.752], [-2.77, 13.424, 21.752], [-1.51, 7.755, 21.752], [-0.25, 2.086, 21.752], [-8.439, 15.314, 21.752], [-7.179, 9.645, 21.752], [-4.344, 8.7, 21.752], [-3.085, 3.03, 21.752], [1.325, 6.81, 21.752], [-10.014, 10.59, 21.752], [-5.604, 14.369, 21.752]]}, "structure_relaxed_by_DFT": {"cell_angstrom": [[3.15, 9.449, 0.0], [-12.599, 9.449, 0.0], [0.0, 0.0, 27.252]], "elements": ["C", "C", "C", "C", "C", "C", "C", "C", "C", "C", "C", "C", "C", "C", "C", "Ta", "Ta", "Ta", "Ta", "Ta", "Ta", "Ta", "Ta", "Ta", "Ta", "Ta", "Ta", "Ta", "Ta", "Ta", "C", "C", "C", "C", "C", "C", "C", "C", "C", "C", "C", "C", "C", "C", "C", "Ta", "Ta", "Ta", "Ta", "Ta", "Ta", "Ta", "Ta", "Ta", "Ta", "Ta", "Ta", "Ta", "Ta", "Ta", "C", "C", "C", "C", "C", "C", "C", "C", "C", "C", "C", "C", "C", "C", "C", "Ta", "Ta", "Ta", "Ta", "Ta", "Ta", "Ta", "Ta", "Ta", "Ta", "Ta", "Ta", "Ta", "Ta", "Ta", "C", "C", "C", "C", "C", "C", "C", "C", "C", "C", "C", "C", "C", "C", "C", "Ta", "Ta", "Ta", "Ta", "Ta", "Ta", "Ta", "Ta", "Ta", "Ta", "Ta", "Ta", "Ta", "Ta", "Ta", "Al", "Al", "Al", "Al", "Al", "Al", "Al", "Al", "Al", "Al", "Al", "Al", "Al", "Al", "Al", "Sc", "Sc", "Sc", "Sc", "Sc", "Al", "Al", "Al", "Al", "Al", "Al", "Al", "Al", "Al", "Al", "Al", "Al", "Al", "Al", "Al", "Sc", "Sc", "Sc", "Sc", "Sc", "Al", "Al", "Al", "Al", "Al", "Al", "Al", "Al", "Al", "Al", "Al", "Al", "Al", "Al", "Al", "Sc", "Sc", "Sc", "Sc", "Sc", "Al", "Al", "Al", "Al", "Al", "Al", "Al", "Al", "Al", "Al", "Al", "Al", "Al", "Al", "Al", "Sc", "Sc", "Sc", "Sc", "Sc"], "positions_angstrom": [[-7.875, 11.023, 5.5], [-7.875, 14.172, 5.5], [-7.875, 17.322, 5.5], [-4.726, 7.873, 5.5], [-4.726, 11.023, 5.5], [-4.726, 14.172, 5.5], [-7.875, 7.873, 5.5], [-1.576, 4.724, 5.5], [-1.576, 7.873, 5.5], [-1.576, 11.023, 5.5], [-4.726, 4.724, 5.5], [-11.025, 11.023, 5.5], [1.574, 4.724, 5.5], [1.574, 7.873, 5.5], [-1.576, 1.574, 5.5], [-9.45, 9.448, 5.703], [-9.45, 12.598, 5.703], [-9.45, 15.747, 5.703], [-6.3, 6.298, 5.703], [-6.3, 9.448, 5.703], [-6.3, 12.598, 5.703], [-6.3, 15.747, 5.703], [-3.15, 3.149, 5.703], [-3.15, 6.298, 5.703], [-3.15, 9.448, 5.703], [-3.15, 12.598, 5.703], [3.149, 9.448, 5.703], [-0.001, 3.149, 5.703], [-0.001, 6.298, 5.703], [-0.001, 9.448, 5.703], [-9.449, 9.449, 7.799], [-9.449, 12.599, 7.799], [-9.449, 15.748, 7.799], [-6.299, 6.299, 7.799], [-6.299, 9.449, 7.799], [-6.299, 12.599, 7.799], [-6.299, 15.748, 7.799], [-3.15, 3.15, 7.799], [-3.15, 6.299, 7.799], [-3.15, 9.449, 7.799], [-3.15, 12.599, 7.799], [0.0, 0.0, 7.799], [0.0, 3.15, 7.799], [0.0, 6.299, 7.799], [0.0, 9.449, 7.799], [-7.874, 11.024, 7.799], [-7.874, 14.173, 7.799], [-7.874, 17.323, 7.799], [-4.724, 7.874, 7.799], [-4.724, 11.024, 7.799], [-4.724, 14.173, 7.799], [-7.874, 7.874, 7.799], [-1.575, 4.724, 7.799], [-1.575, 7.874, 7.799], [-1.575, 11.024, 7.799], [-4.724, 4.724, 7.799], [-11.024, 11.024, 7.799], [1.575, 4.724, 7.799], [1.575, 7.874, 7.799], [-1.575, 1.575, 7.799], [-7.875, 11.032, 10.015], [-7.871, 14.178, 10.014], [-7.861, 17.331, 10.051], [-4.737, 7.874, 10.018], [-4.728, 11.018, 10.033], [-4.718, 14.176, 10.014], [-7.888, 7.884, 10.09], [-1.575, 4.736, 10.038], [-1.57, 7.886, 10.061], [-1.578, 11.02, 10.048], [-4.718, 4.724, 10.024], [-11.03, 11.038, 10.021], [1.581, 4.74, 10.009], [1.586, 7.884, 10.01], [-1.573, 1.59, 10.01], [-9.453, 9.463, 10.049], [-9.444, 12.599, 9.993], [-9.433, 15.753, 10.011], [-6.31, 6.309, 9.98], [-6.322, 9.458, 10.029], [-6.296, 12.604, 9.998], [-6.298, 15.762, 10.044], [-3.157, 3.154, 10.022], [-3.129, 6.304, 10.012], [-3.155, 9.441, 10.04], [-3.136, 12.582, 9.982], [0.011, 0.0, 9.998], [-0.007, 3.174, 9.957], [0.002, 6.328, 10.018], [-0.001, 9.464, 10.007], [-9.491, 9.528, 12.317], [-9.46, 12.64, 12.29], [-9.42, 15.739, 12.372], [-6.3, 6.319, 12.232], [-6.335, 9.46, 12.309], [-6.275, 12.613, 12.327], [-6.268, 15.703, 12.366], [-3.142, 3.15, 12.28], [-3.139, 6.298, 12.268], [-3.198, 9.428, 12.363], [-3.144, 12.587, 12.277], [3.147, 9.46, 12.283], [0.001, 3.198, 12.2], [0.056, 6.341, 12.326], [0.011, 9.462, 12.25], [-7.92, 11.05, 12.172], [-7.826, 14.139, 12.147], [-7.85, 17.361, 12.239], [-4.74, 7.845, 12.131], [-4.752, 11.018, 12.18], [-4.657, 14.149, 12.118], [-7.928, 7.878, 12.294], [-1.546, 4.743, 12.196], [-1.572, 7.881, 12.25], [-1.586, 11.012, 12.213], [-4.706, 4.716, 12.173], [-11.095, 11.108, 12.15], [1.579, 4.738, 12.141], [1.605, 7.932, 12.135], [-1.554, 1.624, 12.143], [-6.242, 6.573, 14.38], [-1.969, 10.612, 14.977], [-0.862, 4.65, 14.938], [-9.35, 18.128, 14.554], [-7.842, 12.424, 14.708], [-3.432, 6.022, 14.403], [0.52, 9.556, 14.388], [-10.748, 13.199, 14.784], [-9.796, 7.631, 14.84], [-5.092, 11.608, 14.937], [-2.95, 13.202, 14.491], [-1.498, 7.838, 15.044], [-0.222, 1.968, 14.708], [-8.753, 15.292, 14.512], [-6.915, 9.654, 14.448], [-4.112, 8.887, 14.743], [-3.092, 3.047, 14.614], [1.057, 6.616, 14.682], [-9.843, 10.34, 14.694], [-5.842, 14.456, 14.707], [-5.513, 9.925, 17.081], [-4.312, 4.292, 17.009], [0.16, 7.99, 17.126], [-11.202, 11.73, 17.087], [-6.827, 15.571, 17.101], [-2.674, 9.006, 17.166], [-1.453, 3.228, 17.101], [-9.647, 16.504, 16.979], [-8.32, 10.836, 17.089], [-7.075, 5.211, 16.997], [-4.89, 7.101, 17.025], [-0.435, 10.88, 17.12], [0.759, 5.126, 17.104], [-10.575, 8.956, 17.105], [-6.202, 12.783, 17.086], [-3.314, 11.848, 17.105], [-2.099, 6.102, 17.091], [-0.806, 0.41, 17.071], [-9.027, 13.654, 17.047], [-7.722, 8.013, 16.854], [-3.227, 7.379, 19.43], [-1.967, 1.71, 19.43], [-10.156, 14.938, 19.43], [-8.896, 9.269, 19.43], [-4.486, 13.048, 19.43], [-6.061, 8.324, 19.43], [-1.652, 12.103, 19.43], [-0.392, 6.434, 19.43], [-11.731, 10.214, 19.43], [-7.321, 13.993, 19.43], [-3.856, 10.214, 19.43], [-2.597, 4.544, 19.43], [1.813, 8.324, 19.43], [-9.526, 12.103, 19.43], [-8.266, 6.434, 19.43], [-5.431, 5.489, 19.43], [-1.022, 9.269, 19.43], [0.238, 3.599, 19.43], [-7.951, 16.828, 19.43], [-6.691, 11.158, 19.43], [-6.586, 6.749, 21.785], [-2.177, 10.528, 21.785], [-0.917, 4.859, 21.785], [-9.106, 18.088, 21.785], [-7.846, 12.418, 21.785], [-3.752, 5.804, 21.785], [0.658, 9.584, 21.785], [-10.681, 13.363, 21.785], [-9.421, 7.694, 21.785], [-5.011, 11.473, 21.785], [-2.807, 13.363, 21.785], [-1.547, 7.694, 21.785], [-0.287, 2.025, 21.785], [-8.476, 15.253, 21.785], [-7.216, 9.584, 21.785], [-4.381, 8.639, 21.785], [-3.122, 2.969, 21.785], [1.288, 6.749, 21.785], [-10.051, 10.528, 21.785], [-5.641, 14.308, 21.785]]}, "run_times": ["search of a film's placings with PET-MAD (200 atoms): 133 s on 16 vCPUs (AMD EPYC).", "r²SCAN+rVV10 relaxation of a slab, 5 runs (80 to 200 atoms): 70 to 1,371 s each on 16 vCPUs (Intel Xeon)."]}